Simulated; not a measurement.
{"film": "amorphous Ga₂O₃", "defect": "one added H", "method": "Plane-wave PAW DFT in VASP 6.6.1, with the potentials In_d, Ga_d_GW, Zn, O and H, at 450 eV, in a periodic amorphous cell of about 72 metal atoms, made self-consistent at the one k-point (¼, ¼, ¼). Each run begins with a rough one in PBEsol, which in a charged cell gives a BRMIX warning, as it starts from neutral atoms. Every run is a single point at a structure that r²SCAN relaxed in our DFT code, in a cell that a learned potential had quenched. A defect's structure is a minimum from a search about one site. It needn't be the lowest there, nor its charge the stable one. The cell has one defect for about 100 O, and a uniform background cancels any charge. Its O are matched to the perfect film's by the least movement, which also names any vacant site, and a distance from the defect is from the nearest of that site and its H. r²SCAN and LAK are meta-GGAs, and HSE06 is a screened hybrid. A quadrupole coupling, as NMR sees it, is C_Q = eQV_zz/h, where V_zz is the largest principal value in size of the electric field gradient at the nucleus, with the atoms at rest and no spin. η is that tensor's asymmetry, from 0 to 1, and near 1 the sign of C_Q means little. Q is 2.85783 for ²H, −25.58 for ¹⁷O, 772 for ¹¹⁵In, 107 for ⁷¹Ga and 122 for ⁶⁷Zn, in mb (Pyykkö, Mol. Phys. 116, 1328, 2018), the last good to 8%. The cores are frozen, so their polarisation is left out. The atoms described are any H, any hydroxyl's O, the nearest metal to any H on metal and, where electrons are trapped, the nearby metal or pair of metals whose spheres gain most s electrons in r²SCAN. Beside an H, those must also match the metals that hold the electrons in our DFT code. If that leaves no O or no metal, the most changed one is added, which is that within 4 Å whose 1s level the defect moves most, up or down. In, Ga and Zn count as bonded to O within 2.65, 2.35 and 2.5 Å, and to H within 2.45, 2.2 and 2.25, and H to O within 1.3.", "film's_making": "The film is modelled by 8 cubic, periodic and stoichiometric cells of 180 atoms, with no surface and no hydrogen of their own. A learned potential cooled each from a melt, at 10 K/ps from 1,900 to 700 K, at no pressure. r²SCAN relaxed the cells to zero pressure, though a cube keeps a shear stress of about 1 GPa, and aged them: it put a vacancy (neutral, and +2) or a proton at each O, or a hydride beside each metal atom, relaxed, undid that and relaxed again, and kept any form that was over 0.04 eV lower with no O–O or metal–metal bond. A wider search can still find lower ones. A sputtered or ALD film isn't made so, and its structure may differ.", "known_errors": "Against PySCF's r²SCAN with all electrons in 11 small molecules, the gradients at In, Ga and Zn were on average 10 to 12% too small with the usual potentials, and 2 to 4% with semicore ones, which free the next s and p shells. With either they were about 4% too small at O, and 3% too large at H. In four cells of amorphous InGaZnO₄, semicore potentials raised In's by 10%, Ga's by 9% and Zn's by 4%. No value here is corrected for that. In five defects' cells with the usual potentials, a cutoff of 600 eV or four k-points moved an element's in r²SCAN by under 1% on average. No larger cell was tried, and no second code has repeated a film.", "lab_check": "Against seven measured couplings of Zn, Ga and O in crystalline oxides and hydroxides, r²SCAN's median miss was 20%, which misses our bar of 15%, LAK's 20% and HSE06's 18%. r²SCAN's were 20 to 26% too small at three Ga, 43% at the one Zn, and up to 17% too large at three O. With semicore potentials, which we tried afterwards, its median miss was 18%. We found none at In or H, or in a film.", "series": "Quadrupole couplings: added H atoms in amorphous Ga₂O₃", "cell": {"name": "cell 7, site 179", "atoms_with_no_defect": "Ga72 O108", "side_Å": 12.8, "film's_density_g/cm³": 5.26}, "charge": "+1", "hydrogen_is": "a hydroxyl", "atoms_within_4_Å_of_the_defect_or_described_below,_by_their_numbers_in_this_cell,_xyz_in_Å": "H 180: 0.00 0.00 0.00; O 99: -0.62 -0.30 0.75; O 90: 0.74 0.13 -1.32; Ga 59: 0.81 -1.71 -1.36; Ga 65: -2.23 -0.73 -0.05; Ga 36: -0.41 0.80 2.33; Ga 48: -0.62 1.05 -2.20; O 179: -1.89 -0.25 -1.83; O 156: 1.43 0.83 2.25; O 95: -0.60 -2.72 -0.60; O 96: -1.18 2.30 1.52; O 176: 1.63 2.55 0.02; Ga 71: 2.72 1.00 0.97; O 130: -0.86 2.69 -1.31; O 101: 1.82 -2.54 -0.05; Ga 47: -0.06 3.29 0.32; O 157: -1.20 -0.78 3.15; O 115: 3.31 0.62 -0.82; O 169: -3.43 0.42 0.71; Ga 27: 2.48 2.09 -1.60; Ga 58: 0.35 -3.71 0.69; O 152: -3.16 -2.25 -0.51; Ga 55: 0.19 -1.97 3.47", "nuclei": [{"nucleus": "²H of atom 180", "is": "a hydroxyl's H", "neighbours_(and_how_many_O_each_metal_has)": "nearest O at 1.021 and 1.52 Å; its O has Ga at 1.85 Å (4 O), Ga at 1.93 Å (5 O)", "C_Q_MHz": {"r²SCAN": 0.142, "LAK": 0.137, "HSE06": 0.142}, "η": {"r²SCAN": 0.11, "LAK": 0.12, "HSE06": 0.11}}, {"nucleus": "¹⁷O of atom 99", "is": "a hydroxyl's O", "neighbours_(and_how_many_O_each_metal_has)": "Ga at 1.85 Å (4 O), Ga at 1.93 Å (5 O); H at 1.021 Å", "from_the_defect_Å": 1.02, "in_the_perfect_film": "Ga at 1.81 Å (4 O), Ga at 1.84 Å (4 O), Ga at 2.16 Å (5 O)", "moved_from_there_Å": 0.42, "in_the_perfect_film_in_r²SCAN": {"C_Q_MHz": 5.68, "η": 0.2}, "C_Q_MHz": {"r²SCAN": 5.87, "LAK": 5.73, "HSE06": 6.01}, "η": {"r²SCAN": 0.47, "LAK": 0.56, "HSE06": 0.44}}, {"nucleus": "⁷¹Ga of atom 27", "is": "the most changed metal within 4 Å", "neighbours": "O at 1.85, 1.86, 1.89 and 1.92 Å; nearest metal Ga at 2.80 Å", "from_the_defect_Å": 3.62, "in_the_perfect_film": "O at 1.89, 1.90, 1.93, 2.01 and 2.07 Å; nearest metal Ga at 2.82 Å", "moved_from_there_Å": 0.32, "in_the_perfect_film_in_r²SCAN": {"C_Q_MHz": -17.0, "η": 0.59}, "C_Q_MHz": {"r²SCAN": -22.0, "LAK": -22.2, "HSE06": -23.0}, "η": {"r²SCAN": 0.14, "LAK": 0.15, "HSE06": 0.13}}], "other_atoms_within_4_Å": {"columns": "the atom (and its neighbours), its distance from the defect in Å, C_Q in MHz in the perfect film in r²SCAN, the same here in r²SCAN, LAK and HSE06, and η here in r²SCAN", "rows": ["O 90 (Ga2, was Ga3) 1.52 6.67 -5.38 -5.14 -5.54 0.29", "Ga 59 (4 O, was 5 O) 2.33 -20.1 -15.6 -15.7 -16.2 0.93", "Ga 65 (4 O) 2.35 20.3 19.8 19.8 20.5 0.59", "Ga 36 (5 O, was 4 O) 2.49 15.6 6.8 6.8 7.0 0.58", "Ga 48 (4 O) 2.52 -5.3 6.7 6.7 6.8 0.51", "O 179 (Ga3) 2.64 5.30 5.84 5.51 6.00 0.39", "O 156 (Ga3) 2.79 6.16 5.95 5.56 6.14 0.56", "O 95 (Ga3) 2.85 5.06 -4.22 -4.05 -4.30 0.86", "O 96 (Ga3) 2.99 7.38 7.36 6.96 7.51 0.56", "O 176 (Ga3, was Ga4) 3.03 -4.18 -4.28 -4.10 -4.44 0.80", "Ga 71 (5 O) 3.06 -20.7 -19.1 -19.2 -19.8 0.33", "O 130 (Ga3) 3.11 6.27 6.45 6.05 6.64 0.42", "O 101 (Ga3) 3.12 4.74 4.25 3.93 4.42 0.72", "Ga 47 (4 O) 3.31 13.9 14.7 14.7 15.1 0.65", "O 157 (Ga3) 3.46 6.92 6.74 6.33 6.92 0.33", "O 115 (Ga3) 3.46 6.02 6.34 6.07 6.45 0.23", "O 169 (Ga3) 3.53 5.02 4.84 4.49 5.03 0.31", "Ga 58 (5 O) 3.79 -14.0 8.0 7.9 8.2 0.63", "O 152 (Ga3) 3.91 4.45 4.32 4.10 4.42 0.66", "Ga 55 (4 O) 4.00 15.2 -13.9 -13.8 -14.3 0.96"]}, "run_times": ["r²SCAN ground state, with core levels and field gradients, in VASP, 2 runs (180 to 181 atoms): 446 to 1,113 s each on 16 vCPUs (AMD EPYC, Intel Xeon).", "LAK ground state, with core levels and field gradients, in VASP (181 atoms): 594 s on 16 vCPUs (Intel Xeon).", "HSE06 ground state, with core levels and field gradients, in VASP (181 atoms): 3,547 s on 16 vCPUs (Intel Xeon)."]}